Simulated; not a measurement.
{"formula": "CsBiZn2Br8", "space_group": "R-3", "property": "orbital make-up of the electronic states", "method": {"name": "r²SCAN+rVV10, with Löwdin's projections of the states", "program": "our DFT code", "known_error": "In our tests on 61 crystals, our DFT code and VASP agreed within 0.05 eV on a centre and 1 point on a share nine times in ten, but another choice of orbitals often changes a share by 10 to 60% of itself, and typically moves a centre by 0.1 eV, or by 0.3 for an early metal's d and 0.7 for a metal's p."}, "notes": ["Our DFT code projects the states on free atoms' orbitals, made orthogonal by Löwdin's method, and our own script averages over energy, so counts and shares are approximate.", "A shell's centre is the mean energy of the middle 80% of its filled states, over all its element's atoms, and its marks are the means around their 10% and 90% points. Its count includes its share of the bonds, so a formally empty shell has one too.", "In our tests against measurement (in arXiv:1505.05245 and arXiv:2007.11150), r²SCAN put the d states of Zn and Cd 1.6 to 3.2 eV too high.", "Energies are from the valence-band top, and states are counted down to −17 eV. A shell may have gaps between its marks, so its centre is a mean and needn't be a level. Weight in a distant band can pull a mark far out, and the centre too.", "The shares of the highest filled and the lowest empty state are means over any states that are degenerate with them. Those within 0.3 eV can differ, since a flatter band nearby can outweigh that state.", "The rest of the states lies in shells that aren't named, such as most elements' outer s, or in no orbital, as between the atoms. Most metals' empty p shells aren't projected on, so their neighbours' counts and shares take in part of that weight.", "The empty d shell of Cs isn't projected on, so the other atoms' shares take in part of that weight.", "These states are calculated without spin–orbit coupling, which would split Bi 6p, Br 4p and Cs 5p.", "The remaining notes are on the crystal's structure and ground state.", "Without spin–orbit coupling, the gap in r²SCAN+rVV10 of a compound of Pb, Bi or Po can be far wider than the real one, as it is in PbTe and Bi₂Te₃.", "With spin–orbit coupling a gap in r²SCAN+rVV10 is usually too narrow, so it needn't be nearer the real one than the gap without."], "structure": {"cell": {"a": 6.765, "c": 29.25}, "sites": [["Cs", "3a", 0, 0, 0], ["Bi", "3b", 0, 0, 0.5], ["Zn", "6c", 0, 0, 0.2525], ["Br", "6c", 0, 0, 0.3319], ["Br", "18f", 0.0064, 0.3189, 0.8897]], "relaxed_in": "r²SCAN+rVV10", "starting_structure": "a calculated one from the Alexandria database"}, "values": {"filled_shells": {"Cs 5p": {"electrons_per_atom": 6.0, "centre_eV": -6.72, "lower_mark_eV": -6.8, "upper_mark_eV": -6.6}, "Bi 6s": {"electrons_per_atom": 2.0, "centre_eV": -9.88, "lower_mark_eV": -13.0, "upper_mark_eV": -3.3}, "Bi 6p": {"electrons_per_atom": 2.0, "centre_eV": null, "lower_mark_eV": null, "upper_mark_eV": -2.3}, "Zn 3d": {"electrons_per_atom": 10.0, "centre_eV": -5.81, "lower_mark_eV": -5.9, "upper_mark_eV": -5.2}, "Br 4p": {"electrons_per_atom": 5.5, "centre_eV": -1.73, "lower_mark_eV": -4.0, "upper_mark_eV": -0.5}}, "shares_within_0.3_eV_of_the_valence_band_top_percent": {"Br 4p": 97, "Zn 3d": 1, "the rest": 1}, "shares_within_0.3_eV_of_the_conduction_band_bottom_percent": {"Bi 6p": 56, "Br 4p": 25, "the rest": 19}, "shares_of_the_highest_filled_state_percent": {"Br 4p": 98, "Zn 3d": 1, "the rest": 1}, "shares_of_the_lowest_empty_state_percent": {"Bi 6p": 53, "Br 4p": 22, "the rest": 25}}, "ground_state": {"method": "r²SCAN+rVV10", "program": "our DFT code", "energy_above_hull_meV_per_atom": 27, "magnetic_order": "none"}, "notes_on_the_results": {"notes": ["Part of Bi 6p lies far down, among the s bands, which pull its lower mark down to −13.3 eV, and can pull its centre too, which comes out at −4.47 eV, so neither is given as a value.", "The highest energy at which Cs 5p holds most of the states is −6.63 eV, and the next band begins 0.65 eV above that."]}, "run_times": {"this_property": ["Our DFT code, r²SCAN+rVV10 single point with density of states (12 atoms, 5×5×5 k-mesh, 10×10×10 k-mesh for the density of states): 63 s on 16 vCPUs (Intel Xeon)."]}}